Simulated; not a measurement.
{"formula": "Co4TeO8", "space_group": "P-1", "property": "band gap", "method": {"name": "HSE06, without phonons or spin–orbit coupling, but for the values that name the coupling", "program": "dft", "known_error": "In our tests on 44 magnetic insulators of 3d metals, HSE06 missed the measured gap, mostly an edge of absorption, by 0.7 eV on average, and was usually too wide."}, "notes": ["The least direct gap is taken within one spin.", "That is with the moments along c, and is only an estimate, since a magnet's band edges may be other states in the two methods.", "Coordinates of k are in the reciprocal axes of the conventional cell.", "The remaining notes are on the crystal's structure and ground state.", "r²SCAN+U can choose the wrong magnetic order, or give one to a crystal that really has none.", "With a U, an order of the d orbitals can distort a crystal far more than it really does."], "structure": {"cell": {"a": 5.88, "b": 6.029, "c": 10.082, "alpha": 91.23, "beta": 102.61, "gamma": 119.11}, "sites": [["Co", "1a", 0, 0, 0], ["Co", "1b", 0, 0, 0.5], ["Co", "1c", 0, 0.5, 0], ["Co", "1d", 0.5, 0, 0], ["Co", "1g", 0, 0.5, 0.5], ["Co", "1h", 0.5, 0.5, 0.5], ["Co", "2i", 0.0075, 0.2526, 0.7495], ["Te", "1e", 0.5, 0.5, 0], ["Te", "1f", 0.5, 0, 0.5], ["O", "2i", 0.1883, 0.346, 0.5919], ["O", "2i", 0.188, 0.8458, 0.0932], ["O", "2i", 0.2406, 0.4033, 0.1066], ["O", "2i", 0.2441, 0.9008, 0.6084], ["O", "2i", 0.2589, 0.1035, 0.3889], ["O", "2i", 0.2662, 0.151, 0.8971], ["O", "2i", 0.2678, 0.6529, 0.3969], ["O", "2i", 0.2861, 0.6123, 0.8816]], "relaxed_in": "r²SCAN+U (U = 2.3 eV on Co)", "starting_structure": "a calculated one from the Materials Project"}, "values": {"band_gap_eV": 2.25, "gap_type": "indirect", "valence_top_at": "Γ", "conduction_bottom_at": "zone-boundary point k = (−0.5, 0.5, 0.5)", "least_direct_gap_eV": 2.37, "least_direct_gap_at": "zone-boundary point k = (−0.5, 0.5, 0.5)", "band_gap_with_spin_orbit_eV": 2.25, "sizes_of_the_largest_moments_within_atomic_spheres_μB": {"Co": 2.62, "O": 0.11}}, "ground_state": {"method": "r²SCAN+U", "program": "dft", "energy_above_hull_meV_per_atom": 136, "band_gap_eV": 0.8, "band_gap_with_spin_orbit_eV": 0.8, "magnetic_order": "ferrimagnetic"}, "notes_on_the_results": {"notes": ["Both edges belong to the majority spin.", "HSE06's result is from a start with the d or f orbitals filled another way.", "From the usual start a spin shrank or turned over, and the run ended 6 meV per atom higher, with no atom moved.", "Spin–orbit coupling doesn't change the gap in r²SCAN+U on this structure, and so is taken not to change HSE06's.", "The remaining notes are on the crystal's structure and ground state.", "The crystal's relaxation began in space group C2/m with 26 atoms in the primitive cell, and didn't keep that symmetry."]}, "run_times": {"this_property": ["HSE06 single point with band energies, 2 runs (26 atoms, 24 k-points, bands at 6 k-points, spin-polarised): 2.0 to 3.4 min each on 16 vCPUs (AMD EPYC).", "PBEsol+U single point, 2 runs (26 atoms, 12 k-points, spin-polarised): 22 to 23 s each on 4 vCPUs.", "PBEsol+U search for the lowest filling of the orbitals (26 atoms, 12 k-points, spin-polarised, light settings): 5.4 min on 4 vCPUs (AMD EPYC).", "Together these used 1.9 vCPU-hours."]}}